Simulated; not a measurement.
{"formula": "Mg3Rh2Cu3", "space_group": "Pmmm", "property": "electric field gradients and quadrupole couplings", "method": {"name": "r²SCAN", "program": "dft", "known_error": "In our tests on 74 crystals, 83 quadrupole couplings of various elements lay typically 10% from the measured ones, and within 25% four times in five, though small ones can be far off."}, "notes": ["The gradients are for atoms at rest. Vzz is the tensor's principal value of largest size. A coupling is the size of eQVzz/h, for the isotope's tabulated quadrupole moment Q (Stone, IAEA, INDC(NDS)-0833, 2021). A site's number counts its element's sites in the structure's order."], "caution": "Some of these results are doubtful; see the notes after them.", "structure": {"cell": {"a": 4.109, "b": 4.214, "c": 6.466}, "sites": [["Mg", "1a", 0, 0, 0], ["Mg", "1c", 0, 0, 0.5], ["Mg", "1f", 0.5, 0.5, 0], ["Rh", "2s", 0.5, 0, 0.2552], ["Cu", "1h", 0.5, 0.5, 0.5], ["Cu", "2r", 0, 0.5, 0.2682]], "relaxed_in": "r²SCAN", "starting_structure": "a calculated one from the Alexandria database"}, "values": {"sites": {"Mg1": {"Vzz_1e21_V_per_m2": 1.47, "asymmetry": 0.53, "isotope": "25Mg", "quadrupole_coupling_size_MHz": 7.08, "highest_NQR_line_MHz": 2.02}, "Mg2": {"Vzz_1e21_V_per_m2": 1.13, "asymmetry": 0.21, "isotope": "25Mg", "quadrupole_coupling_size_MHz": 5.45, "highest_NQR_line_MHz": 1.62}, "Mg3": {"Vzz_1e21_V_per_m2": 1.54, "asymmetry": 0.67, "isotope": "25Mg", "quadrupole_coupling_size_MHz": 7.39, "highest_NQR_line_MHz": 2.07}, "Rh": {"Vzz_1e21_V_per_m2": -3.01, "asymmetry": 0.86}, "Cu1": {"Vzz_1e21_V_per_m2": 4.15, "asymmetry": 0.06, "Vzz_axis": "along a", "isotope": "63Cu", "quadrupole_coupling_size_MHz": 22.1, "highest_NQR_line_MHz": 11.0}, "Cu2": {"Vzz_1e21_V_per_m2": 4.12, "asymmetry": 0.5, "Vzz_axis": "along c", "isotope": "63Cu", "quadrupole_coupling_size_MHz": 21.9, "highest_NQR_line_MHz": 11.4}}}, "ground_state": {"method": "r²SCAN", "program": "dft", "energy_above_hull_meV_per_atom": 59, "magnetic_order": "none"}, "notes_on_the_results": {"notes": ["By Löwdin's projections, Cu1's d orbitals hold 9.79 electrons, and dxy + dx²−y² − (dxz + dyz)/2 − dz² is 0.00, with z along the axis of Vzz; Cu2's d orbitals hold 9.84 electrons, and dxy + dx²−y² − (dxz + dyz)/2 − dz² is −0.02, with z along the axis of Vzz. These counts move charge from anions to cations, so they compare only between sites with like neighbours, and to about 0.03 electron. A positive imbalance makes Vzz more positive, but uneven p orbitals, which aren't counted, often outweigh it.", "At Mg1, Mg2, Mg3 and Rh, a coarser mesh of k-points may change the gradient by up to a quarter, or by 0.04 × 10²¹ V/m² where it is small.", "Where the asymmetry is near 1, Vzz's sign and axis say little."]}, "run_times": {"this_property": ["r²SCAN single point with electric field gradients, 2 runs (8 atoms): 15 s (1,694 k-points) and 25 s (3,528 k-points) on 16 vCPUs (AMD EPYC).", "r²SCAN single point (8 atoms, 810 k-points): 38 s on 4 vCPUs (AMD EPYC).", "Together these used 13 vCPU-minutes."]}}